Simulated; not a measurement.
{"formula": "La3Rh7P2", "space_group": "Cmmm", "property": "electric field gradients and quadrupole couplings", "method": {"name": "r²SCAN", "program": "dft", "known_error": "In our tests on 74 crystals, 83 quadrupole couplings of various elements lay typically 10% from the measured ones, and within 25% four times in five, though small ones can be far off."}, "notes": ["The gradients are for atoms at rest. Vzz is the tensor's principal value of largest size. A coupling is the size of eQVzz/h, for the isotope's tabulated quadrupole moment Q (Stone, IAEA, INDC(NDS)-0833, 2021). A site's number counts its element's sites in the structure's order."], "caution": "Some of these results are doubtful; see the notes after them.", "values": {"sites": {"La1": {"Vzz_1e21_V_per_m2": -6.74, "asymmetry": 0.19, "Vzz_axis": "along b", "isotope": "139La", "quadrupole_coupling_size_MHz": 33.6, "highest_NQR_line_MHz": 7.17}, "La2": {"Vzz_1e21_V_per_m2": 3.04, "asymmetry": 0.42, "Vzz_axis": "along a", "isotope": "139La", "quadrupole_coupling_size_MHz": 15.1, "highest_NQR_line_MHz": 3.19}, "Rh1": {"Vzz_1e21_V_per_m2": -9.75, "asymmetry": 0.06}, "Rh2": {"Vzz_1e21_V_per_m2": 5.87, "asymmetry": 0.56}, "Rh3": {"Vzz_1e21_V_per_m2": 5.04, "asymmetry": 0.72}, "Rh4": {"Vzz_1e21_V_per_m2": -8.89, "asymmetry": 0.5}, "P": {"Vzz_1e21_V_per_m2": -0.9, "asymmetry": 0.41}}}, "structure": {"cell": {"a": 4.082, "b": 25.729, "c": 4.121}, "sites": [["La", "2a", 0, 0, 0], ["La", "4i", 0, 0.1799, 0], ["Rh", "2c", 0.5, 0, 0.5], ["Rh", "4i", 0, 0.414, 0], ["Rh", "4j", 0, 0.0855, 0.5], ["Rh", "4j", 0, 0.2825, 0.5], ["P", "4j", 0, 0.3723, 0.5]], "relaxed_in": "r²SCAN", "starting_structure": "a guess, made by putting other elements into another crystal's structure, and relaxing or resizing it with learned potentials"}, "ground_state": {"method": "r²SCAN", "program": "dft", "energy_above_hull_meV_per_atom": 0, "magnetic_order": "none"}, "notes_on_the_results": {"notes": ["At Rh1, Rh2, Rh3, Rh4 and P, a coarser mesh of k-points may change the gradient by up to a quarter, or by 0.04 × 10²¹ V/m² where it is small."]}, "run_times": {"this_property": ["r²SCAN single point with electric field gradients, 2 runs (12 atoms): 15 s (432 k-points) and 24 s (960 k-points) on 16 vCPUs (AMD EPYC)."]}}